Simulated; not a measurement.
{"formula": "LiGaSeS", "space_group": "Cc", "property": "Bader charges", "method": {"name": "r²SCAN, with Bader's analysis of the density", "program": "our DFT code", "known_error": "In our tests on over 100 crystals, our DFT code's and VASP's mean charges of an element differed by 0.01 e in the median, and by about 0.3 e at most, in perchlorates, where our DFT code's match a calculation with all the electrons."}, "notes": ["A Bader charge is not an oxidation state: in a salt it's usually smaller, and in an alloy it also counts how the atoms share the space.", "Our own script averages the atoms' charges, and gives any maximum of the density on a bond between two like atoms of a non-metal or metalloid to those atoms.", "The remaining notes are on the crystal's structure and ground state.", "The gap in r²SCAN is typically 20 to 30% too narrow, by our tests."], "structure": {"cell": {"a": 8.097, "b": 8.101, "c": 6.591, "beta": 126.92}, "sites": [["Li", "4a", 0, 0.1366, 0], ["Ga", "4a", 0.0169, 0.3803, 0.5002], ["Se", "4a", 0.1463, 0.1323, 0.7499], ["S", "4a", 0.1263, 0.3884, 0.2504]], "relaxed_in": "r²SCAN", "starting_structure": "a calculated one, made by putting other elements into a structure from the Materials Project or the Crystallography Open Database and relaxing it with the learned potential PET-OMat"}, "values": {"mean_charges_e": {"Li": 0.88, "Ga": 1.23, "Se": -0.99, "S": -1.12}, "mean_basin_volumes_Å3": {"Li": 3.7, "Ga": 13.5, "Se": 36.3, "S": 32.8}}, "ground_state": {"method": "r²SCAN", "program": "our DFT code", "energy_above_hull_meV_per_atom": 3, "magnetic_order": "none"}, "run_times": {"this_property": ["Our DFT code, r²SCAN single point with Bader charges (8 atoms, 245 k-points): 27 s on 4 vCPUs (Intel Xeon)."]}}